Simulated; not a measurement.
{"formula": "Mg2Ag3Ga8", "space_group": "C2/m", "property": "Bader charges", "method": {"name": "r²SCAN, with Bader's analysis of the density", "program": "our DFT code", "known_error": "In our tests on over 100 crystals, our DFT code's and VASP's mean charges of an element differed by 0.01 e in the median, and by about 0.3 e at most, in perchlorates, where our DFT code's match a calculation with all the electrons."}, "notes": ["Sites are numbered by element in the order of the structure's list, and are given only where an element's atoms differ by 0.05 e or more.", "A Bader charge is not an oxidation state: in a salt it's usually smaller, and in an alloy it also counts how the atoms share the space.", "Our own script averages the atoms' charges, and gives any maximum of the density on a bond between two like atoms of a non-metal or metalloid to those atoms.", "Electrons between the atoms, as in an electride, count as an atom's unless the density has a maximum there."], "values": {"mean_charges_e": {"Mg": 1.53, "Ag": -0.27, "Ga": -0.28}, "charges_of_unlike_sites_e": {"Ga1": 0.03, "Ga2": -0.74, "Ga3": -0.21}, "mean_basin_volumes_Å3": {"Mg": 7.5, "Ag": 20.6, "Ga": 21.3}}, "structure": {"cell": {"a": 12.033, "b": 7.591, "c": 5.459, "beta": 97.4}, "sites": [["Mg", "4i", 0.3763, 0, 0.8208], ["Ag", "2a", 0, 0, 0], ["Ag", "4h", 0, 0.1904, 0.5], ["Ga", "4i", 0.188, 0, 0.4021], ["Ga", "4i", 0.4037, 0, 0.3265], ["Ga", "8j", 0.1698, 0.1858, 0.8589]], "relaxed_in": "r²SCAN", "starting_structure": "a calculated one from the Alexandria database"}, "ground_state": {"method": "r²SCAN", "program": "our DFT code", "energy_above_hull_meV_per_atom": 125, "magnetic_order": "none"}, "run_times": {"this_property": ["Our DFT code, r²SCAN single point with Bader charges (13 atoms, 384 k-points): 29 s on 16 vCPUs (Intel Xeon)."]}}